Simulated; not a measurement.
{"film": "amorphous Ga–Zn oxide (Ga:Zn = 1:5)", "defect": "an oxygen vacancy", "method": "Plane-wave PAW DFT in VASP 6.6.1, with the potentials In_d, Ga_d_GW, Zn, O and H, at 450 eV, in a periodic amorphous cell of about 72 metal atoms, made self-consistent at the one k-point (¼, ¼, ¼). Each run begins with a rough one in PBEsol, which in a charged cell gives a BRMIX warning, as it starts from neutral atoms. Every run is a single point at a structure that r²SCAN relaxed in our DFT code, in a cell that a learned potential had quenched. A defect's structure is a minimum from a search about one site. It needn't be the lowest there, nor its charge the stable one. The cell has one defect for about 100 O, and a uniform background cancels any charge. Its O are matched to the perfect film's by the least movement, which also names any vacant site, and a distance from the defect is from the nearest of that site and its H. r²SCAN and LAK are meta-GGAs, and HSE06 is a screened hybrid. A hyperfine coupling, as ESR or ENDOR sees it, is between the cell's one unpaired electron and a nucleus, with the atoms at rest, scalar relativity and no spin–orbit coupling. It has an isotropic (Fermi contact) part and a dipolar one, and its principal values include both. The core's polarisation is included for O, and left out for the metals. The nuclear g-factors are 5.586 for ¹H, −0.758 for ¹⁷O, 1.231 for ¹¹⁵In, 1.344 for ⁶⁹Ga and 0.350 for ⁶⁷Zn, from PySCF's table. An atom's spin is that within its own sphere, so the atoms' spins add up to less than one, and H's small sphere holds only about 37% of a neutral H atom's. The spread is the share of the atoms over which the spin lies, by the participation ratio of their spins' sizes. The pattern's standard deviation is that in field of all the ESR lines together, resolved splittings included, from the couplings of all the cell's In, Ga and H, taken as those isotopes, over all directions, at a g of 2 and in a much greater field. It isn't one line's width, and where one nucleus gives most of it, ESR may see separate lines. In, Ga and Zn count as bonded to O within 2.65, 2.35 and 2.5 Å, and to H within 2.45, 2.2 and 2.25, and H to O within 1.3.", "film's_making": "The film is modelled by 7 cubic, periodic and stoichiometric cells of 150 atoms, with no surface and no hydrogen of their own. A learned potential cooled each from a melt, at 30 K/ps from 1,900 to 700 K, at no pressure. Most compositions were cooled more slowly, but those like this one then tend to crystallise. 1 more of this film's cells was dropped for beginning to crystallise. r²SCAN relaxed the cells to zero pressure, though a cube keeps a shear stress of about 1 GPa, and aged them: it put a vacancy (neutral, and +2) or a proton at each O, or a hydride beside each metal atom, relaxed, undid that and relaxed again, and kept any form that was over 0.04 eV lower with no O–O or metal–metal bond. A wider search can still find lower ones. A sputtered or ALD film isn't made so, and its structure may differ.", "known_errors": "Such a form is almost never the stable one, and many sites have none. Of about 2,100, 99% lay over the mean of the two neighbouring charges in HSE06, and a neutral H atom by 1.7 to 3.2 eV. In eight small radicals in r²SCAN, each element's largest principal values were on average within 3% of those of PySCF with all electrons. In another, whose spin lies in a p orbital of O, r²SCAN's isotropic part there was 50% too large, and HSE06's 4%. At a Zn with spin in its d shell, the core's term that is left out can exceed the isotropic coupling. In six defects' cells in r²SCAN, four k-points moved the largest isotropic coupling by at most 3%, though in three the gap closed, so a larger cell, which wasn't tried, might not hold the electron so. LAK's and HSE06's values are at r²SCAN's structure, and would differ at their own. No second code has repeated a film.", "lab_check": "Against the largest principal values at ten nuclei, of interstitial Zn in ZnSe, H in CaF₂, muonium in MgO and the radicals ZnH, GaO and InO, HSE06's median miss was 5%, with eight within 30%, which passes our bars of 15% and three quarters. r²SCAN's was 5%, and LAK's 6%. But the only Ga and In among them, in GaO and InO, were 46 and 68% too small in HSE06, 30 and 44% in r²SCAN, and 10 and 12% in LAK. We found no measured coupling of a vacancy, or in a film.", "series": "Hyperfine couplings: oxygen vacancies in amorphous Ga–Zn oxide (Ga:Zn = 1:5)", "cell": {"name": "cell 4, site 96", "atoms_with_no_defect": "Ga12 Zn60 O78", "side_Å": 12.46, "film's_density_g/cm³": 5.27}, "charge": "+1", "metals_about_the_vacant_site_in_the_perfect_film": "Ga2Zn", "atoms_within_4_Å_of_the_defect_or_described_below,_by_their_numbers_in_this_cell,_xyz_in_Å": "the vacant site: 0.00 0.00 0.00; Ga 9: -1.73 0.05 -0.47; Ga 5: 0.80 0.93 -1.58; Zn 16: 0.16 -2.12 1.44; O 143: 2.17 1.53 -0.47; O 125: -1.64 -0.77 -2.08; O 73: -2.50 -0.61 1.05; O 96: 1.88 -1.30 1.85; O 78: -2.33 1.76 -0.68; Zn 20: 2.64 0.52 1.31; O 115: 1.54 -0.42 -2.54; Zn 50: -1.82 -0.18 2.84; O 146: -0.01 2.20 -2.64; Zn 14: -0.19 -1.40 -3.17; O 108: -0.89 -3.36 0.54; Zn 54: -0.61 2.84 1.99; O 127: -0.37 -1.57 3.18; Zn 56: -1.08 3.16 -1.25; O 117: 0.58 -2.89 -2.05; Ga 2: 2.21 -2.06 -1.98; O 87: -0.02 3.72 0.39; O 72: -1.15 1.55 3.21; Zn 46: -3.22 -1.24 -3.05; Ga 1: -3.98 2.57 -0.58", "electrons": "one more than O²⁻, OH⁻, H⁻ and H₂ need", "spin's_spread": {"r²SCAN": 0.068, "LAK": 0.069, "HSE06": 0.059}, "atom_with_the_most_spin_in_its_sphere": {"r²SCAN": "Ga 5", "LAK": "Ga 5", "HSE06": "Ga 5"}, "nuclei,_which_are_any_H_and_the_atoms_with_the_most_spin_or_contact_density": [{"nucleus": "⁶⁹Ga of atom 5", "neighbours": "O at 1.82, 1.85 and 1.86 Å; nearest metal Ga at 2.90 Å", "from_the_defect_Å": 2.0, "in_the_perfect_film": "O at 1.84, 1.86, 1.88 and 1.88 Å; nearest metal Zn at 2.95 Å", "moved_from_there_Å": 0.2, "spin_in_s,_p_and_d": {"r²SCAN": "0.041 0.069 0.013", "LAK": "0.042 0.070 0.012", "HSE06": "0.044 0.075 0.014"}, "isotropic_coupling_MHz": {"r²SCAN": 765, "LAK": 794, "HSE06": 803}, "principal_values_MHz": {"r²SCAN": [714, 716, 866], "LAK": [738, 740, 904], "HSE06": [749, 750, 910]}}, {"nucleus": "⁶⁹Ga of atom 9", "neighbours": "O at 1.82, 1.82 and 1.83 Å; nearest metal Ga at 2.90 Å", "from_the_defect_Å": 1.79, "in_the_perfect_film": "O at 1.83, 1.84, 1.84 and 1.86 Å; nearest metal Ga at 3.00 Å", "moved_from_there_Å": 0.12, "spin_in_s,_p_and_d": {"r²SCAN": "0.030 0.061 0.016", "LAK": "0.029 0.059 0.016", "HSE06": "0.031 0.065 0.017"}, "isotropic_coupling_MHz": {"r²SCAN": 551, "LAK": 534, "HSE06": 561}, "principal_values_MHz": {"r²SCAN": [504, 507, 642], "LAK": [483, 486, 631], "HSE06": [512, 515, 656]}}, {"nucleus": "¹⁷O of atom 125", "neighbours_(and_how_many_O_each_metal_has)": "Ga at 1.82 Å (3 O), Zn at 1.91 Å (4 O), Zn at 1.92 Å (4 O)", "from_the_defect_Å": 2.76, "in_the_perfect_film": "Ga at 1.84 Å (4 O), Zn at 1.88 Å (4 O), Zn at 1.91 Å (4 O)", "moved_from_there_Å": 0.08, "spin_in_s,_p_and_d": {"r²SCAN": "0.007 0.071 0.000", "LAK": "0.007 0.073 0.000", "HSE06": "0.007 0.068 0.000"}, "isotropic_coupling_MHz": {"r²SCAN": -58.2, "LAK": -61.3, "HSE06": -59.2}, "principal_values_MHz": {"r²SCAN": [-43.7, -44.2, -86.9], "LAK": [-47.5, -47.7, -88.6], "HSE06": [-44.8, -45.6, -87.1]}}, {"nucleus": "¹⁷O of atom 143", "neighbours_(and_how_many_O_each_metal_has)": "Ga at 1.86 Å (3 O), Zn at 2.02 Å (4 O), Zn at 2.07 Å (4 O), Zn at 2.10 Å (4 O)", "from_the_defect_Å": 2.69, "in_the_perfect_film": "Ga at 1.86 Å (4 O), Zn at 1.99 Å (4 O), Zn at 2.00 Å (4 O), Zn at 2.09 Å (4 O)", "moved_from_there_Å": 0.14, "spin_in_s,_p_and_d": {"r²SCAN": "0.004 0.048 0.000", "LAK": "0.004 0.052 0.000", "HSE06": "0.004 0.045 0.000"}, "isotropic_coupling_MHz": {"r²SCAN": -32.1, "LAK": -33.9, "HSE06": -32.0}, "principal_values_MHz": {"r²SCAN": [-22.4, -22.4, -51.3], "LAK": [-24.1, -24.3, -53.4], "HSE06": [-22.6, -22.8, -50.6]}}, {"nucleus": "⁶⁷Zn of atom 46", "neighbours": "O at 1.90, 1.91, 1.96 and 2.03 Å; nearest metal Zn at 2.81 Å", "from_the_defect_Å": 4.6, "in_the_perfect_film": "O at 1.88, 1.90, 1.96 and 2.04 Å; nearest metal Zn at 2.78 Å", "moved_from_there_Å": 0.04, "spin_in_s,_p_and_d": {"r²SCAN": "0.004 0.006 0.006", "LAK": "0.004 0.006 0.005", "HSE06": "0.004 0.006 0.003"}, "isotropic_coupling_MHz": {"r²SCAN": 15.6, "LAK": 15.5, "HSE06": 15.0}, "principal_values_MHz": {"r²SCAN": [13.3, 14.5, 19.0], "LAK": [13.3, 14.4, 18.8], "HSE06": [13.2, 13.9, 17.7]}}, {"nucleus": "⁶⁹Ga of atom 1", "neighbours": "O at 1.82, 1.84, 1.88 and 1.93 Å; nearest metal Zn at 3.03 Å", "from_the_defect_Å": 4.77, "in_the_perfect_film": "O at 1.83, 1.83, 1.88 and 1.91 Å; nearest metal Zn at 3.05 Å", "moved_from_there_Å": 0.05, "spin_in_s,_p_and_d": {"r²SCAN": "0.003 0.004 0.001", "LAK": "0.003 0.005 0.001", "HSE06": "0.003 0.005 0.001"}, "isotropic_coupling_MHz": {"r²SCAN": 57.9, "LAK": 56.8, "HSE06": 56.9}, "principal_values_MHz": {"r²SCAN": [54.4, 54.6, 64.7], "LAK": [53.1, 53.4, 64.0], "HSE06": [53.4, 53.6, 63.6]}}], "ESR_pattern's_standard_deviation_mT": {"whole": {"r²SCAN": 37.9, "LAK": 38.5, "HSE06": 39.4}, "without_the_nucleus_that_adds_most": {"r²SCAN": 22.3, "LAK": 21.6, "HSE06": 22.7}}, "run_times": ["r²SCAN single point with spin, and hyperfine couplings, in VASP (149 atoms): 1,652 s on 16 vCPUs (AMD EPYC).", "LAK single point with spin, and hyperfine couplings, in VASP (149 atoms): 1,417 s on 16 vCPUs (AMD EPYC).", "HSE06 single point with spin, and hyperfine couplings, in VASP (149 atoms): 3,168 s on 32 vCPUs (Intel Xeon)."]}